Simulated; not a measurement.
{"formula": "Cd3O2S", "space_group": "Cc", "property": "band gap", "method": {"name": "HSE06, without phonons or spin–orbit coupling, but for the values that name the coupling", "program": "dft", "known_error": "In our tests on 150 semiconductors to which it gave 1 to 4 eV, HSE06 missed the measured gap by 0.3 eV on average, and was up to about 1 eV too narrow in ionic ones."}, "values": {"band_gap_eV": 1.14, "gap_type": "direct", "valence_top_at": "Γ", "conduction_bottom_at": "Γ", "least_direct_gap_eV": 1.14, "band_gap_with_spin_orbit_eV": 1.14}, "structure": {"cell": {"a": 6.493, "b": 11.371, "c": 6.449, "beta": 108.76}, "sites": [["Cd", "4a", 0, 0.0804, 0], ["Cd", "4a", 0.0561, 0.2263, 0.5059], ["Cd", "4a", 0.0568, 0.3956, 0.0427], ["O", "4a", 0.4116, 0.2587, 0.6427], ["O", "4a", 0.4101, 0.4185, 0.1387], ["S", "4a", 0.4112, 0.0903, 0.1324]], "relaxed_in": "r²SCAN", "starting_structure": "a calculated one from the Alexandria database"}, "ground_state": {"method": "r²SCAN", "program": "dft", "energy_above_hull_meV_per_atom": 88, "band_gap_eV": 0.42, "magnetic_order": "none"}, "notes_on_the_results": {"notes": ["Spin–orbit coupling doesn't change the gap in r²SCAN on this structure, and so is taken not to change HSE06's."]}, "run_times": {"this_property": ["HSE06 single point with band energies (12 atoms, 80 k-points, bands at 1 k-point): 52 s on 16 vCPUs (AMD EPYC).", "r²SCAN+SOC single point with band energies (12 atoms, 80 k-points, with a search for the band edges over many further k-points): 48 s on 16 vCPUs (AMD EPYC).", "Together these used 27 vCPU-minutes.", "Of these, the runs added for a study of the band edges with spin–orbit coupling (methods run: r²SCAN+SOC) used 13 vCPU-minutes.", "A calculation may also rest on runs that weren't added for it."]}}